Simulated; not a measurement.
{"series": "Ions by the loss of Cl from M(NtBu)Cl3, in the gas", "what_changes": "the central atom, M", "about": "These values are gathered from the members' own records, and the series may have further members that aren't given here. A pair of members is compared in the methods that have both. The methods disagree on it if two put it in opposite orders, each by more than any stated margin, and it's otherwise too close to tell if one is within that margin. Signs are counted likewise. A percentage is null where the mean size is within the margin. Agreement between methods doesn't show that they're right.", "quantities": [{"quantity": "the threshold at 0 K of dissociative attachment, with the electron on what is lost, in eV", "methods_and_checks": ["A threshold is the least energy that an electron has to bring for the parts at rest, with no barrier or resonance calculated, and a negative one means that the step gives out energy. Single points in PySCF, in a triple-zeta basis with diffuse functions (quadruple zeta for CCSD(T)), on ωB97X-D3(BJ) structures, with a shared spin–orbit shift and, unless the value is vertical, zero-point energy. A member may never have been made. Each ion has the lowest form that any start reached. Other isomers weren't searched for, and may lie lower. Thresholds of attachment aren't checked against measurements."], "members": [{"member": "e⁻ + V(NtBu)Cl3 → V(NtBu)Cl2 + Cl⁻", "note": "The double hybrid lies 1.06 eV outside the other functionals' range for this value. Either side may be wrong, as where one determinant describes a species badly. In the reference determinant of B2GP-PLYP-D3(BJ), V(NtBu)Cl2 is a mixture of spins (⟨S²⟩ is 1.23, against 0.75 for a pure doublet), which makes B2GP-PLYP-D3(BJ) less sure.", "ωB97M-V": -0.32, "PBE0-D3(BJ)": -0.09, "r²SCAN-D4": 0.25, "B2GP-PLYP-D3(BJ)": 1.31}, {"member": "e⁻ + Nb(NtBu)Cl3 → Nb(NtBu)Cl2 + Cl⁻", "ωB97M-V": 0.93, "PBE0-D3(BJ)": 1.05, "r²SCAN-D4": 1.1, "B2GP-PLYP-D3(BJ)": 1.19}, {"member": "e⁻ + Ta(NtBu)Cl3 → Ta(NtBu)Cl2 + Cl⁻", "ωB97M-V": 1.3, "PBE0-D3(BJ)": 1.38, "r²SCAN-D4": 1.4, "B2GP-PLYP-D3(BJ)": 1.5}], "agreement": {"margin": 0.05, "all methods": {"on_each_member's_sign": {"agree": 2, "disagree": 1}, "on_each_pair's_order": {"agree": 2, "disagree": 1}}, "PBE0-D3(BJ) against ωB97M-V": {"on_each_member's_sign": {"agree": 3, "disagree": 0}, "on_each_pair's_order": {"agree": 3, "disagree": 0}, "mean_difference": 0.143, "mean_absolute_difference_as_percent_of_the_mean_size": 16.9, "mean_absolute_difference_in_changes_between_members_as_percent_of_their_mean_size": 9.3}, "r²SCAN-D4 against ωB97M-V": {"on_each_member's_sign": {"agree": 2, "disagree": 1}, "on_each_pair's_order": {"agree": 3, "disagree": 0}, "mean_difference": 0.28, "mean_absolute_difference_as_percent_of_the_mean_size": 32.9, "mean_absolute_difference_in_changes_between_members_as_percent_of_their_mean_size": 29.0}, "B2GP-PLYP-D3(BJ) against ωB97M-V": {"on_each_member's_sign": {"agree": 2, "disagree": 1}, "on_each_pair's_order": {"agree": 2, "disagree": 1}, "mean_difference": 0.697, "mean_absolute_difference_as_percent_of_the_mean_size": 82.0, "mean_absolute_difference_in_changes_between_members_as_percent_of_their_mean_size": 88.3}}}, {"quantity": "the threshold at 0 K of dissociative ionisation, in eV", "methods_and_checks": ["A threshold is the least energy that an electron has to bring for the parts at rest, with no barrier or resonance calculated, and a negative one means that the step gives out energy. Single points in PySCF, in a triple-zeta basis with diffuse functions (quadruple zeta for CCSD(T)), on ωB97X-D3(BJ) structures, with a shared spin–orbit shift and, unless the value is vertical, zero-point energy. A member may never have been made. Each ion has the lowest form that any start reached. Other isomers weren't searched for, and may lie lower. The check that follows covers only the members that are marked as within it. On 16 measured thresholds of dissociative ionisation (of halomethanes, three hydrides and three carbonyls), ωB97M-V is off by a mean of 0.25 eV (2.1%), which passes the limit of 3% that was set beforehand, as do its trends."], "members": [{"member": "e⁻ + V(NtBu)Cl3 → V(NtBu)Cl2⁺ + Cl + 2 e⁻", "ωB97M-V": 11.98, "PBE0-D3(BJ)": 11.96, "r²SCAN-D4": 12.05, "B2GP-PLYP-D3(BJ)": 12.03}, {"member": "e⁻ + Nb(NtBu)Cl3 → Nb(NtBu)Cl2⁺ + Cl + 2 e⁻", "ωB97M-V": 12.17, "PBE0-D3(BJ)": 12.1, "r²SCAN-D4": 12.15, "B2GP-PLYP-D3(BJ)": 12.12}], "agreement": {"margin": 0.05, "all methods": {"on_each_member's_sign": {"agree": 2, "disagree": 0}, "on_each_pair's_order": {"agree": 1, "disagree": 0}}, "PBE0-D3(BJ) against ωB97M-V": {"on_each_member's_sign": {"agree": 2, "disagree": 0}, "on_each_pair's_order": {"agree": 1, "disagree": 0}, "mean_difference": -0.045, "mean_absolute_difference_as_percent_of_the_mean_size": 0.4, "mean_absolute_difference_in_changes_between_members_as_percent_of_their_mean_size": 26.3}, "r²SCAN-D4 against ωB97M-V": {"on_each_member's_sign": {"agree": 2, "disagree": 0}, "on_each_pair's_order": {"agree": 1, "disagree": 0}, "mean_difference": 0.025, "mean_absolute_difference_as_percent_of_the_mean_size": 0.4, "mean_absolute_difference_in_changes_between_members_as_percent_of_their_mean_size": 47.4}, "B2GP-PLYP-D3(BJ) against ωB97M-V": {"on_each_member's_sign": {"agree": 2, "disagree": 0}, "on_each_pair's_order": {"agree": 1, "disagree": 0}, "mean_difference": 0.0, "mean_absolute_difference_as_percent_of_the_mean_size": 0.4, "mean_absolute_difference_in_changes_between_members_as_percent_of_their_mean_size": 52.6}}}, {"quantity": "the threshold at 0 K of dissociative attachment, with the electron on what remains, in eV", "methods_and_checks": ["A threshold is the least energy that an electron has to bring for the parts at rest, with no barrier or resonance calculated, and a negative one means that the step gives out energy. Single points in PySCF, in a triple-zeta basis with diffuse functions (quadruple zeta for CCSD(T)), on ωB97X-D3(BJ) structures, with a shared spin–orbit shift and, unless the value is vertical, zero-point energy. A member may never have been made. Each ion has the lowest form that any start reached. Other isomers weren't searched for, and may lie lower. Thresholds of attachment aren't checked against measurements."], "members": [{"member": "e⁻ + V(NtBu)Cl3 → V(NtBu)Cl2⁻ + Cl", "ωB97M-V": 0.86, "PBE0-D3(BJ)": 1.15, "r²SCAN-D4": 1.77, "B2GP-PLYP-D3(BJ)": 2.33}, {"member": "e⁻ + Nb(NtBu)Cl3 → Nb(NtBu)Cl2⁻ + Cl", "note": "The singlet of Nb(NtBu)Cl2⁻ lies too close to its triplet to be sure of its spin.", "ωB97M-V": 2.82, "PBE0-D3(BJ)": 2.93, "r²SCAN-D4": 3.1, "B2GP-PLYP-D3(BJ)": 3.22}], "agreement": {"margin": 0.05, "all methods": {"on_each_member's_sign": {"agree": 2, "disagree": 0}, "on_each_pair's_order": {"agree": 1, "disagree": 0}}, "PBE0-D3(BJ) against ωB97M-V": {"on_each_member's_sign": {"agree": 2, "disagree": 0}, "on_each_pair's_order": {"agree": 1, "disagree": 0}, "mean_difference": 0.2, "mean_absolute_difference_as_percent_of_the_mean_size": 10.9, "mean_absolute_difference_in_changes_between_members_as_percent_of_their_mean_size": 9.2}, "r²SCAN-D4 against ωB97M-V": {"on_each_member's_sign": {"agree": 2, "disagree": 0}, "on_each_pair's_order": {"agree": 1, "disagree": 0}, "mean_difference": 0.595, "mean_absolute_difference_as_percent_of_the_mean_size": 32.3, "mean_absolute_difference_in_changes_between_members_as_percent_of_their_mean_size": 32.1}, "B2GP-PLYP-D3(BJ) against ωB97M-V": {"on_each_member's_sign": {"agree": 2, "disagree": 0}, "on_each_pair's_order": {"agree": 1, "disagree": 0}, "mean_difference": 0.935, "mean_absolute_difference_as_percent_of_the_mean_size": 50.8, "mean_absolute_difference_in_changes_between_members_as_percent_of_their_mean_size": 54.6}}}]}